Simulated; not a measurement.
{"formula": "Ta3Cr", "space_group": "Immm", "property": "optical response and colour of a metal", "method": {"name": "r²SCAN", "program": "dft", "known_error": "In our tests on 21 metals, its reflectance near 633 nm missed the measured one by 4 percentage points in the median, but by 19 to 28 in copper, TiN and AuAl₂, and in an earlier test by 38 in VN."}, "notes": ["The spectrum is that of independent particles, without local fields or spin–orbit coupling. The free electrons' damping isn't calculated, but taken as 0.1 eV. The transitions between bands are smeared by 0.1 eV, and their lifetimes, which would smooth peaks and dips, are left out.", "A reflectance is a flat surface's at normal incidence, and the colour is that of its mirror reflection in daylight. They and ε are means over polarisations. The film is free-standing and has that mean ε, and the sunlight is AM1.5G. The sphere is far smaller than the wavelength, and a value for a range is a mean over photon energy.", "The lowest plasmon is taken as the first energy at which ε₁ rises through zero with an ε₂ under 2, or under 5 if that zero is sharp. The strongest peak of energy loss can lie far higher. Over 8 eV ε₁ often grazes zero, so the plasmon can be many eV wide, and another zero could have counted. Its energy hasn't been tested against measurement.", "The remaining notes are on the crystal's structure and ground state.", "r²SCAN puts the magnetic metals Cr, Fe and Co too low in energy beside many of their compounds, so one that has been made can seem unstable, most of all where that element is among its competing phases."], "structure": {"cell": {"a": 3.172, "b": 4.59, "c": 9.03}, "sites": [["Ta", "2a", 0, 0, 0], ["Ta", "4j", 0.5, 0, 0.2671], ["Cr", "2c", 0.5, 0.5, 0]], "relaxed_in": "r²SCAN", "starting_structure": "a calculated one from the Alexandria database"}, "values": {"unscreened_plasma_energy_of_free_electrons_eV": 6.06, "least_unscreened_plasma_energy_over_polarisations_eV": 4.76, "polarisation_of_plasmon_and_onset": "along a", "lowest_plasmon_eV": 14.86, "interband_onset_eV": null, "reflectance_percent": {"450 nm": 56, "550 nm": 53, "633 nm": 54, "650 nm": 55}, "permittivity_at_633_nm": {"ε1": 0.89, "ε2": 21}, "interband_ε2": {"0.5 eV": 50, "0.75 eV": 40, "1 eV": 37, "1.25 eV": 30, "1.5 eV": 25, "2 eV": 21, "3 eV": 19, "5 eV": 14}, "colour_CIELAB": {"L*": 78, "a*": 1, "b*": -2, "C*": 2}, "sunlight_absorbed_by_an_opaque_piece_percent": 37, "daylight_through_a_10_nm_film_percent": 20, "width_of_hyperbolic_range_eV": 0.0, "absorption_of_a_small_sphere_in_water_um2_per_um3": {"400 to 700 nm": 12, "700 to 1350 nm": 4.8}, "mean_interband_ε2_from_800_to_2500_nm": 35}, "ground_state": {"method": "r²SCAN", "program": "dft", "energy_above_hull_meV_per_atom": 96, "magnetic_order": "none"}, "notes_on_the_results": {"notes": ["The free electrons' plasma energy is 6.06 eV (7.2 along a, 6.0 along b and 4.8 along c). The plasmon is given for light polarised along a, where the crystal conducts best. That polarisation's ε₁ first rises through zero at 1.99 eV, but with an ε₂ of 20 that is too damped to count as a plasmon. The lowest zero that is sharp, or has little loss, is the plasmon at 14.86 eV.", "For light polarised along a, the ε₂ of the transitions between bands is already over 1 at 0.3 eV, the lowest energy that is looked at, so no onset is given. A clear window, in which it stays under 1 just above the plasmon, is looked for only where the plasmon lies under 5 eV.", "At 633 nm, by axis, ε is −0.37 + 20i along a, 3.1 + 20i along b and −0.07 + 24i along c. Depending on the polarisation, it reflects 54% along a, 51% along b and 57% along c, a contrast of 5 points by the unrounded values.", "The absorption of a small sphere of it in water has no strong, clear peak between 0.5 and 5 eV, but rises to 37 μm² per μm³ by 5 eV. The sphere's plasmon needs ε₁ near −3.5 and a small ε₂.", "From 3.07 eV to 3.62 eV, ε₁ is negative for one polarisation and positive for another, and that is the widest of several such stretches. But to count as hyperbolic it has to be larger in size than ε₂ in both, and no such range is 0.05 eV wide. Within that stretch it comes nearest at 3.28 eV, where ε is −3.2 + 17i along a, −1.3 + 17i along b and 0.53 + 18i along c."]}, "run_times": {"this_property": ["r²SCAN single point with independent-particle optics (4 atoms, 960 k-points, 480-point k-mesh for the optics, 69 bands, k·p interpolation between the k-points): 53 s on 4 vCPUs (Intel Xeon)."]}}